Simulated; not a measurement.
{"series": "A free film of a compound in the phase monoclinic (P2₁/c) with (110) faces, 8 layers of cations thick, at its crystal's own lattice, with 3 × (O replaced by NH) on each face of the cell", "what_changes": "the compound", "about": "These values are gathered from the members' own records, and the series may have further members that aren't given here. A pair of members is compared in the methods that have both. The methods disagree on it if two put it in opposite orders, each by more than any stated margin, and it's otherwise too close to tell if one is within that margin. Signs are counted likewise. A percentage is null where the mean size is within the margin. Agreement between methods doesn't show that they're right.", "quantities": [{"quantity": "the mean surface energy of its two faces, against free NH3 and H2O at 0 K, in J/m²", "methods_and_checks": ["Single points, in VASP unless another code is named, on r²SCAN+rVV10 structures that the learned potential PET-MAD searched, at 0 K with static nuclei. One-shot HSE06 is HSE06's energy and levels on r²SCAN+rVV10's orbitals, without self-consistency. It hasn't been checked against measurements. A search with twice the effort, from another seed, found a lower form, by over 0.02 J/m², in 3 of 34 films with an ending or moved ions that keep their phase. The largest gain was 0.09 J/m², or 8% of their mean surface energy. The records give the forms so found, but a film with no such start may have missed as much."], "members": [{"member": "HfO2", "r²SCAN+rVV10": 3.279, "r²SCAN": 3.09, "PBEsol": 2.788, "LDA": 2.976, "one-shot HSE06": 2.841, "HSE06": 2.834}, {"member": "ZrO2", "r²SCAN+rVV10": 3.106, "r²SCAN": 2.933, "PBEsol": 2.663, "LDA": 2.855, "one-shot HSE06": 2.727, "HSE06": 2.727}, {"member": "Hf0.5Zr0.5O2", "r²SCAN+rVV10": 3.19, "r²SCAN": 3.01, "PBEsol": 2.725, "LDA": 2.916, "one-shot HSE06": 2.784, "HSE06": 2.781}], "agreement": {"margin": 0.02, "all methods": {"on_each_member's_sign": {"agree": 3, "disagree": 0}, "on_each_pair's_order": {"agree": 3, "disagree": 0}}, "r²SCAN against r²SCAN+rVV10": {"on_each_member's_sign": {"agree": 3, "disagree": 0}, "on_each_pair's_order": {"agree": 3, "disagree": 0}, "mean_difference": -0.181, "mean_absolute_difference_as_percent_of_the_mean_size": 5.7, "mean_absolute_difference_in_changes_between_members_as_percent_of_their_mean_size": 9.2}, "PBEsol against r²SCAN+rVV10": {"on_each_member's_sign": {"agree": 3, "disagree": 0}, "on_each_pair's_order": {"agree": 3, "disagree": 0}, "mean_difference": -0.466, "mean_absolute_difference_as_percent_of_the_mean_size": 14.6, "mean_absolute_difference_in_changes_between_members_as_percent_of_their_mean_size": 27.7}, "LDA against r²SCAN+rVV10": {"on_each_member's_sign": {"agree": 3, "disagree": 0}, "on_each_pair's_order": {"agree": 3, "disagree": 0}, "mean_difference": -0.276, "mean_absolute_difference_as_percent_of_the_mean_size": 8.6, "mean_absolute_difference_in_changes_between_members_as_percent_of_their_mean_size": 30.1}, "one-shot HSE06 against r²SCAN+rVV10": {"on_each_member's_sign": {"agree": 3, "disagree": 0}, "on_each_pair's_order": {"agree": 3, "disagree": 0}, "mean_difference": -0.408, "mean_absolute_difference_as_percent_of_the_mean_size": 12.8, "mean_absolute_difference_in_changes_between_members_as_percent_of_their_mean_size": 34.1}, "HSE06 against r²SCAN+rVV10": {"on_each_member's_sign": {"agree": 3, "disagree": 0}, "on_each_pair's_order": {"agree": 3, "disagree": 0}, "mean_difference": -0.411, "mean_absolute_difference_as_percent_of_the_mean_size": 12.9, "mean_absolute_difference_in_changes_between_members_as_percent_of_their_mean_size": 38.2}}}, {"quantity": "the film's energy over the compound's usual crystal, against free NH3 and H2O at 0 K, in meV per cation", "methods_and_checks": ["Single points, in VASP unless another code is named, on r²SCAN+rVV10 structures that the learned potential PET-MAD searched, at 0 K with static nuclei. One-shot HSE06 is HSE06's energy and levels on r²SCAN+rVV10's orbitals, without self-consistency. It hasn't been checked against measurements. A search with twice the effort, from another seed, found a lower form, by over 0.02 J/m², in 3 of 34 films with an ending or moved ions that keep their phase. The largest gain was 0.09 J/m², or 8% of their mean surface energy. The records give the forms so found, but a film with no such start may have missed as much."], "members": [{"member": "HfO2", "r²SCAN+rVV10": 968.8, "r²SCAN": 913.1, "PBEsol": 823.9, "LDA": 879.4, "one-shot HSE06": 839.4, "HSE06": 837.5}, {"member": "ZrO2", "r²SCAN+rVV10": 933.7, "r²SCAN": 881.8, "PBEsol": 800.6, "LDA": 858.4, "one-shot HSE06": 819.9, "HSE06": 820.0}, {"member": "Hf0.5Zr0.5O2", "r²SCAN+rVV10": 951.2, "r²SCAN": 897.3, "PBEsol": 812.3, "LDA": 869.3, "one-shot HSE06": 829.8, "HSE06": 828.9}], "agreement": {"margin": 3.0, "all methods": {"on_each_member's_sign": {"agree": 3, "disagree": 0}, "on_each_pair's_order": {"agree": 3, "disagree": 0}}, "r²SCAN against r²SCAN+rVV10": {"on_each_member's_sign": {"agree": 3, "disagree": 0}, "on_each_pair's_order": {"agree": 3, "disagree": 0}, "mean_difference": -53.8, "mean_absolute_difference_as_percent_of_the_mean_size": 5.7, "mean_absolute_difference_in_changes_between_members_as_percent_of_their_mean_size": 10.8}, "PBEsol against r²SCAN+rVV10": {"on_each_member's_sign": {"agree": 3, "disagree": 0}, "on_each_pair's_order": {"agree": 3, "disagree": 0}, "mean_difference": -139.0, "mean_absolute_difference_as_percent_of_the_mean_size": 14.6, "mean_absolute_difference_in_changes_between_members_as_percent_of_their_mean_size": 33.6}, "LDA against r²SCAN+rVV10": {"on_each_member's_sign": {"agree": 3, "disagree": 0}, "on_each_pair's_order": {"agree": 3, "disagree": 0}, "mean_difference": -82.2, "mean_absolute_difference_as_percent_of_the_mean_size": 8.6, "mean_absolute_difference_in_changes_between_members_as_percent_of_their_mean_size": 40.2}, "one-shot HSE06 against r²SCAN+rVV10": {"on_each_member's_sign": {"agree": 3, "disagree": 0}, "on_each_pair's_order": {"agree": 3, "disagree": 0}, "mean_difference": -122.0, "mean_absolute_difference_as_percent_of_the_mean_size": 12.8, "mean_absolute_difference_in_changes_between_members_as_percent_of_their_mean_size": 44.4}, "HSE06 against r²SCAN+rVV10": {"on_each_member's_sign": {"agree": 3, "disagree": 0}, "on_each_pair's_order": {"agree": 3, "disagree": 0}, "mean_difference": -122.0, "mean_absolute_difference_as_percent_of_the_mean_size": 12.9, "mean_absolute_difference_in_changes_between_members_as_percent_of_their_mean_size": 50.1}}}, {"quantity": "the film's gap, in eV", "methods_and_checks": ["Single points, in VASP unless another code is named, on r²SCAN+rVV10 structures that the learned potential PET-MAD searched, at 0 K with static nuclei. One-shot HSE06 is HSE06's energy and levels on r²SCAN+rVV10's orbitals, without self-consistency. The crystals' ionisation energies in HSE06, one-shot or self-consistent, against 9 from photoemission on oxides and GaN: 7% off on average (our mark is 10%), and 3 are too large in size; the changes between them are 71% off (mark 50%), and 24 of 27 go the right way. This missed our marks. A search with twice the effort, from another seed, found a lower form, by over 0.02 J/m², in 3 of 34 films with an ending or moved ions that keep their phase. The largest gain was 0.09 J/m², or 8% of their mean surface energy. The records give the forms so found, but a film with no such start may have missed as much. With hydrogen on the faces, the levels depend on which of several nearly tied arrangements is lowest. In 33 of our first 94 watered films with several forms, those within 0.1 eV of each other differed by over 0.5 eV in the vacuum's step, and by up to 1.9 eV, or 30% of an ionisation energy. One-shot gaps are wider than self-consistent ones by 10% in TiO2, 32% in CeO2, and within 5% of them in our other compounds that had both."], "members": [{"member": "HfO2", "r²SCAN+rVV10": 3.7, "one-shot HSE06": 4.52, "HSE06": 4.43}, {"member": "ZrO2", "r²SCAN+rVV10": 3.72, "one-shot HSE06": 4.59, "HSE06": 4.48}, {"member": "Hf0.5Zr0.5O2", "r²SCAN+rVV10": 3.71, "one-shot HSE06": 4.55, "HSE06": 4.46}], "agreement": {"margin": 0.05, "all methods": {"on_each_member's_sign": {"agree": 3, "disagree": 0}, "on_each_pair's_order": {"agree": 0, "disagree": 0, "too_close_to_tell": 3}}, "one-shot HSE06 against r²SCAN+rVV10": {"on_each_member's_sign": {"agree": 3, "disagree": 0}, "on_each_pair's_order": {"agree": 0, "disagree": 0, "too_close_to_tell": 3}, "mean_difference": 0.843, "mean_absolute_difference_as_percent_of_the_mean_size": 22.7, "mean_absolute_difference_in_changes_between_members_as_percent_of_their_mean_size": null}, "HSE06 against r²SCAN+rVV10": {"on_each_member's_sign": {"agree": 3, "disagree": 0}, "on_each_pair's_order": {"agree": 0, "disagree": 0, "too_close_to_tell": 3}, "mean_difference": 0.747, "mean_absolute_difference_as_percent_of_the_mean_size": 20.1, "mean_absolute_difference_in_changes_between_members_as_percent_of_their_mean_size": null}}}, {"quantity": "the crystal's ionisation energy through the film's faces, as their mean, in eV", "methods_and_checks": ["Single points, in VASP unless another code is named, on r²SCAN+rVV10 structures that the learned potential PET-MAD searched, at 0 K with static nuclei. One-shot HSE06 is HSE06's energy and levels on r²SCAN+rVV10's orbitals, without self-consistency. The crystals' ionisation energies in HSE06, one-shot or self-consistent, against 9 from photoemission on oxides and GaN: 7% off on average (our mark is 10%), and 3 are too large in size; the changes between them are 71% off (mark 50%), and 24 of 27 go the right way. This missed our marks. A search with twice the effort, from another seed, found a lower form, by over 0.02 J/m², in 3 of 34 films with an ending or moved ions that keep their phase. The largest gain was 0.09 J/m², or 8% of their mean surface energy. The records give the forms so found, but a film with no such start may have missed as much. With hydrogen on the faces, the levels depend on which of several nearly tied arrangements is lowest. In 33 of our first 94 watered films with several forms, those within 0.1 eV of each other differed by over 0.5 eV in the vacuum's step, and by up to 1.9 eV, or 30% of an ionisation energy. One-shot gaps are wider than self-consistent ones by 10% in TiO2, 32% in CeO2, and within 5% of them in our other compounds that had both."], "members": [{"member": "HfO2", "r²SCAN+rVV10": 5.39, "one-shot HSE06": 6.12, "HSE06": 5.99}, {"member": "ZrO2", "r²SCAN+rVV10": 5.42, "one-shot HSE06": 6.15, "HSE06": 6.02}, {"member": "Hf0.5Zr0.5O2", "r²SCAN+rVV10": 5.41, "one-shot HSE06": 6.14, "HSE06": 6.0}], "agreement": {"margin": 0.05, "all methods": {"on_each_member's_sign": {"agree": 3, "disagree": 0}, "on_each_pair's_order": {"agree": 0, "disagree": 0, "too_close_to_tell": 3}}, "one-shot HSE06 against r²SCAN+rVV10": {"on_each_member's_sign": {"agree": 3, "disagree": 0}, "on_each_pair's_order": {"agree": 0, "disagree": 0, "too_close_to_tell": 3}, "mean_difference": 0.73, "mean_absolute_difference_as_percent_of_the_mean_size": 13.5, "mean_absolute_difference_in_changes_between_members_as_percent_of_their_mean_size": null}, "HSE06 against r²SCAN+rVV10": {"on_each_member's_sign": {"agree": 3, "disagree": 0}, "on_each_pair's_order": {"agree": 0, "disagree": 0, "too_close_to_tell": 3}, "mean_difference": 0.597, "mean_absolute_difference_as_percent_of_the_mean_size": 11.0, "mean_absolute_difference_in_changes_between_members_as_percent_of_their_mean_size": null}}}, {"quantity": "the energy of the change from the bare film, against free NH3 and H2O at 0 K, in eV for each (O replaced by NH)", "methods_and_checks": ["Single points, in VASP unless another code is named, on r²SCAN+rVV10 structures that the learned potential PET-MAD searched, at 0 K with static nuclei. One-shot HSE06 is HSE06's energy and levels on r²SCAN+rVV10's orbitals, without self-consistency. It hasn't been checked against measurements. A search with twice the effort, from another seed, found a lower form, by over 0.02 J/m², in 3 of 34 films with an ending or moved ions that keep their phase. The largest gain was 0.09 J/m², or 8% of their mean surface energy. The records give the forms so found, but a film with no such start may have missed as much."], "members": [{"member": "HfO2", "r²SCAN+rVV10": 1.086, "r²SCAN": 1.125, "PBEsol": 0.992, "LDA": 0.991, "one-shot HSE06": 1.044, "HSE06": 1.044}, {"member": "ZrO2", "r²SCAN+rVV10": 1.118, "r²SCAN": 1.155, "PBEsol": 1.034, "LDA": 1.036, "one-shot HSE06": 1.086, "HSE06": 1.088}, {"member": "Hf0.5Zr0.5O2", "r²SCAN+rVV10": 1.102, "r²SCAN": 1.14, "PBEsol": 1.013, "LDA": 1.015, "one-shot HSE06": 1.066, "HSE06": 1.067}], "agreement": {"margin": 0.03, "all methods": {"on_each_member's_sign": {"agree": 3, "disagree": 0}, "on_each_pair's_order": {"agree": 0, "disagree": 0, "too_close_to_tell": 3}}, "r²SCAN against r²SCAN+rVV10": {"on_each_member's_sign": {"agree": 3, "disagree": 0}, "on_each_pair's_order": {"agree": 0, "disagree": 0, "too_close_to_tell": 3}, "mean_difference": 0.038, "mean_absolute_difference_as_percent_of_the_mean_size": 3.4, "mean_absolute_difference_in_changes_between_members_as_percent_of_their_mean_size": null}, "PBEsol against r²SCAN+rVV10": {"on_each_member's_sign": {"agree": 3, "disagree": 0}, "on_each_pair's_order": {"agree": 1, "disagree": 0, "too_close_to_tell": 2}, "mean_difference": -0.089, "mean_absolute_difference_as_percent_of_the_mean_size": 8.1, "mean_absolute_difference_in_changes_between_members_as_percent_of_their_mean_size": null}, "LDA against r²SCAN+rVV10": {"on_each_member's_sign": {"agree": 3, "disagree": 0}, "on_each_pair's_order": {"agree": 1, "disagree": 0, "too_close_to_tell": 2}, "mean_difference": -0.088, "mean_absolute_difference_as_percent_of_the_mean_size": 8.0, "mean_absolute_difference_in_changes_between_members_as_percent_of_their_mean_size": null}, "one-shot HSE06 against r²SCAN+rVV10": {"on_each_member's_sign": {"agree": 3, "disagree": 0}, "on_each_pair's_order": {"agree": 1, "disagree": 0, "too_close_to_tell": 2}, "mean_difference": -0.0367, "mean_absolute_difference_as_percent_of_the_mean_size": 3.3, "mean_absolute_difference_in_changes_between_members_as_percent_of_their_mean_size": null}, "HSE06 against r²SCAN+rVV10": {"on_each_member's_sign": {"agree": 3, "disagree": 0}, "on_each_pair's_order": {"agree": 1, "disagree": 0, "too_close_to_tell": 2}, "mean_difference": -0.0357, "mean_absolute_difference_as_percent_of_the_mean_size": 3.2, "mean_absolute_difference_in_changes_between_members_as_percent_of_their_mean_size": null}}}, {"quantity": "the mean surface stress, in N/m", "methods_and_checks": ["Single points, in VASP unless another code is named, on r²SCAN+rVV10 structures that the learned potential PET-MAD searched, at 0 K with static nuclei. One-shot HSE06 is HSE06's energy and levels on r²SCAN+rVV10's orbitals, without self-consistency. It hasn't been checked against measurements. A search with twice the effort, from another seed, found a lower form, by over 0.02 J/m², in 3 of 34 films with an ending or moved ions that keep their phase. The largest gain was 0.09 J/m², or 8% of their mean surface energy. The records give the forms so found, but a film with no such start may have missed as much."], "members": [{"member": "HfO2", "r²SCAN+rVV10": -0.53}, {"member": "ZrO2", "r²SCAN+rVV10": -0.63}, {"member": "Hf0.5Zr0.5O2", "r²SCAN+rVV10": -0.55}]}]}